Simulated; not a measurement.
{"formula": "YCu4Al", "space_group": "Cmmm", "property": "Bader charges", "method": {"name": "r²SCAN, with Bader's analysis of the density", "program": "our DFT code", "known_error": "In our tests on over 100 crystals, our DFT code's and VASP's mean charges of an element differed by 0.01 e in the median, and by about 0.3 e at most, in perchlorates, where our DFT code's match a calculation with all the electrons."}, "notes": ["Sites are numbered by element in the order of the structure's list, and are given only where an element's atoms differ by 0.05 e or more.", "A Bader charge is not an oxidation state: in a salt it's usually smaller, and in an alloy it also counts how the atoms share the space.", "Our own script averages the atoms' charges, and gives any maximum of the density on a bond between two like atoms of a non-metal or metalloid to those atoms.", "Electrons between the atoms, as in an electride, count as an atom's unless the density has a maximum there."], "caution": "The crystal's structure or ground state is in some doubt; see the notes after the results.", "values": {"mean_charges_e": {"Y": 1.71, "Cu": -0.74, "Al": 1.24}, "charges_of_unlike_sites_e": {"Cu1": -0.7, "Cu2": -0.77}, "mean_basin_volumes_Å3": {"Y": 15.3, "Cu": 16.2, "Al": 10.3}}, "structure": {"cell": {"a": 5.076, "b": 8.654, "c": 4.117}, "sites": [["Y", "2a", 0, 0, 0], ["Cu", "4f", 0.25, 0.25, 0.5], ["Cu", "4i", 0, 0.3326, 0], ["Al", "2c", 0.5, 0, 0.5]], "relaxed_in": "r²SCAN", "starting_structure": "a calculated one, made by putting other elements into a structure from the Materials Project or the Crystallography Open Database and relaxing it with the learned potential PET-OMat"}, "ground_state": {"method": "r²SCAN", "program": "our DFT code", "energy_above_hull_meV_per_atom": 0, "magnetic_order": "none"}, "notes_on_the_results": {"notes": ["The remaining notes are on the crystal's structure and ground state.", "Learned potentials relaxed some other structures of this formula and put them higher, and DFT didn't calculate them, so one may still be lower."]}, "run_times": {"this_property": ["Our DFT code, r²SCAN single point with Bader charges (6 atoms, 1,000 k-points): 24 s on 4 vCPUs (AMD EPYC)."]}}